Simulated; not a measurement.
{"formula": "Ni2TaAl", "space_group": "Fm-3m", "property": "relaxed structure and ground state", "method": {"name": "r²SCAN+D3", "program": "dft", "in_general": "The crystal is relaxed with density functional theory in a plane-wave PAW code, using r²SCAN+D3, with spin. That is r²SCAN, a meta-GGA functional, with the D3(BJ) correction for dispersion forces. DFT starts from a learned potential's guess (PET-MAD or PET-OMat) where that lies near the starting structure, and from the starting structure too where the guess goes far. A few collinear magnetic orders are tried wherever a moment survives, and the relaxation keeps the starting symmetry unless such an order lowers it. All this is at 0 K, for perfectly ordered crystals, without zero-point energy, spin–orbit coupling or a Hubbard U. D3 adds an attraction between pairs of atoms, whose strength goes by their elements and their numbers of neighbours. It is used with Becke–Johnson damping and without its three-body term. D4 has one, but its pair terms differ too, since they depend on charges and have other fitted numbers. In the binding between layers, chains or molecules, that difference outweighed the triples in about half of 38 crystals that we compared. For some elements the pairs' strength can change abruptly with the number of neighbours, which put steps of up to 75 meV per atom in the energies of their measured crystals as we scaled the cells. Such steps turned up with Cr, Mn, Fe, Co, Ni, Ge, Mo, Tc, Ru, Pd, In, Sn, W, Re, Tl and Pb, though seldom with some of them."}, "notes": ["The dispersion term of r²SCAN+D3 can change abruptly with an atom's number of neighbours. As we scaled measured crystals' cells, this put steps of up to 15 meV per atom in the energies of some with Ni. We didn't check this crystal or its elements' references for such a step. One could make its cell and energy wrong."], "structure": {"cell": {"a": 5.908}, "sites": [["Ni", "8c", 0.25, 0.25, 0.25], ["Ta", "4a", 0, 0, 0], ["Al", "4b", 0.5, 0.5, 0.5]], "relaxed_in": "r²SCAN+D3", "starting_structure": "a calculated one from the Materials Project", "before_relaxation": {"space_group": "Fm-3m", "cell": {"a": 5.935}, "sites": [["Ni", "8c", 0.25, 0.25, 0.25], ["Ta", "4a", 0, 0, 0], ["Al", "4b", 0.5, 0.5, 0.5]]}}, "values": {"volume_Å3_per_atom": 12.89, "density_g_per_cm3": 10.48, "formation_energy_eV_per_atom": -0.483, "band_gap_eV": 0.0, "magnetic_order": "none"}, "notes_on_the_results": {"notes": ["Relaxed Ni₂TaAl: space group Fm-3m, 4 atoms in the primitive cell, 12.89 Å³ per atom, 10.48 g/cm³", "Neighbours: Ni has 4 Al at 2.56 Å, 4 Ta at 2.56 Å and 6 Ni at 2.95 Å. Ta has 8 Ni at 2.56 Å and 6 Al at 2.95 Å. Al has 8 Ni at 2.56 Å and 6 Ta at 2.95 Å.", "Formation energy: −0.483 eV per atom, from ferromagnetic fcc Ni (space group Fm-3m), bcc Ta (space group Im-3m) and fcc Al (space group Fm-3m).", "Magnetism: no moments. No lower state came from starting with parallel spins.", "Band gap (r²SCAN+D3): none, so it is a metal. The density of states at the Fermi level, averaged over about 0.1 eV, is 0.50 per eV per atom."]}, "run_times": {"this_calculation": ["r²SCAN+D3 single point, 4 runs (4 atoms): from 4 s (6×6×6 k-mesh, spin-polarised) to 12 s (9×9×9 k-mesh, spin-polarised, light settings) on 4 vCPUs, summing to 36 s.", "r²SCAN+D3 relaxation, 2 runs (4 atoms, 5 steps): 8 s (16×16×16 k-mesh) and 12 s (9×9×9 k-mesh) on 4 vCPUs.", "r²SCAN+D3 single point with band energies (4 atoms, 1,024 k-points, bands at 145 k-points): 16 s on 4 vCPUs (Intel Xeon).", "s-dftd3, D3 dispersion energies at several volumes (4 atoms): 2 s on 4 vCPUs (AMD EPYC).", "Together these used 4.9 vCPU-minutes."]}}